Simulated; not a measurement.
{"material": "amorphous Ge₃₈Se₆₂", "family": "infrared chalcogenide glasses", "design": {"base": "Ge", "second": "Se", "second_percent": 62, "third": null, "third_percent": 0, "fourth": null, "fourth_percent": 0}, "nominal_atomic_percent": {"Ge": 38.0, "Se": 62.0}, "method": "One cell of this glass, which learned potentials quenched from the melt and DFT then relaxed. One cell's values scatter about the glass's. The melts were cooled under a load, which was chosen to bring six trial glasses near their measured densities. So fast a quench leaves more disorder than a real glass has, and the composition may really crystallise or unmix. VASP then calculated the cells in r²SCAN+rVV10 at one k-point, without spin. A cell counts as relaxed if no force is over 0.15 eV/Å. A learned potential proposes how the ions follow a strain or a field, and directions in which it slides are pinned. That can leave one cell's modulus a fifth too high. The moduli are Voigt's averages, an upper bound. Neighbours are counted within 0.4 Å of the sum of their covalent radii but not across four-membered rings, and their means are over the atoms. The mean bond length averages each kind of bond's median. The formation energy is from the elements' crystals and molecules, whose runs had their own cutoff and k-meshes, with no correction. The electrons' responses are plain r²SCAN's. The spectrum is of independent electrons on a finer mesh, with the empty bands raised by HSE06's shift. Tauc's line is fitted where α is 100,000 to 400,000 per cm. The index is at 1550 nm, from that spectrum alone. The index leaves out the defects' absorption, below the Tauc gap or under 0.25 eV in r²SCAN. A nearly gapless cell's index can be a fifth from the others'.", "check_against_measurements": {"summary": "Against measurements on chalcogenide films and glasses, this method's mean error, and its root-mean-square error in a change, were: density 3% low and 4% (32 cases, and 1 with no value); Young's modulus 14% low and 20% (32 cases); index 7% high and 11% (18 cases); dielectric constant κ 4% high and 24% (8 cases, and 2 with no value); Tauc gap 22% low and 29% (27 cases). Over amorphous materials of all sorts, they were 1% high and 2% for 50 bond lengths, and 1% high and 13% for 53 coordination numbers. Between like materials the Tauc gap did no better than predicting no change. There were too few cases to judge dielectric constant κ. No formation energy or thermal conductivity was compared.", "properties": {"density": {"bar": "met", "least_change_taken_as_resolved": "10%"}, "Young's modulus": {"bar": "missed, with an error in a change of 20%, against a bar of 13% and 44% for predicting no change", "least_change_taken_as_resolved": "22%"}, "refractive index": {"bar": "missed, with an error in a change of 11%, against a bar of 3.5% and 22% for predicting no change", "least_change_taken_as_resolved": "13%"}, "mean bond length": {"bar": "missed, with an error in a change of 2.7% among films, against a bar of 2% and 22% for predicting no change", "least_change_taken_as_resolved": "4%"}, "mean coordination number": {"bar": "missed, with an error in a change of 13% (15% among films), against a bar of 10% and 69% for predicting no change", "least_change_taken_as_resolved": "17%"}}, "failed": {"Tauc gap, between like materials": "an error in a change of 29%, against a bar of 9% and 24% for predicting no change"}}, "atoms_in_the_cell": {"Ge": 38, "Se": 62}, "density_g_per_cm3": 4.358, "youngs_modulus_gpa": 20.336, "mean_coordination": 2.72, "mean_bond_length_angstrom": 2.397, "formation_energy_ev_per_atom": -0.185, "static_dielectric_constant": 12.75, "refractive_index": 2.706, "tauc_gap_ev": 1.211, "bulk_modulus_gpa": 15.748, "shear_modulus_gpa": 7.914, "electronic_dielectric_constant": 7.043, "hse06_gap_between_levels_at_gamma_ev": 1.576, "failures": [], "structure_from_the_learned_potential": {"cubic_cell_side_angstrom": 14.244, "positions_angstrom": {"Ge": [[9.458, 4.784, 7.179], [3.951, 3.933, 3.262], [2.633, 5.477, 10.136], [3.598, 11.56, 7.974], [6.587, 5.439, 1.979], [9.397, 6.638, 1.214], [5.565, 13.918, 6.494], [1.994, 7.892, 12.764], [12.09, 9.616, 6.854], [7.987, 11.871, 4.053], [13.754, 6.249, 12.22], [0.475, 2.307, 10.499], [2.264, 1.074, 8.501], [1.257, 11.45, 13.565], [0.298, 9.19, 4.422], [8.508, 9.259, 12.921], [10.483, 12.499, 7.598], [2.56, 14.243, 5.133], [7.736, 13.149, 14.159], [13.731, 11.483, 2.559], [10.012, 0.68, 5.018], [1.821, 0.038, 12.441], [3.906, 8.406, 8.364], [10.526, 9.546, 10.038], [6.947, 6.609, 7.206], [10.006, 0.904, 0.474], [10.347, 12.782, 11.716], [12.719, 4.607, 0.54], [7.09, 0.906, 12.577], [11.592, 1.93, 8.623], [13.242, 0.076, 0.421], [5.695, 1.616, 1.822], [4.798, 2.114, 10.914], [6.657, 13.992, 3.399], [5.595, 9.146, 4.928], [6.501, 10.242, 1.434], [12.598, 3.73, 5.607], [0.773, 5.413, 4.624]], "Se": [[11.934, 2.138, 1.146], [7.924, 5.101, 0.067], [7.405, 10.301, 5.804], [7.147, 4.267, 7.523], [2.36, 6.659, 8.103], [12.432, 1.509, 10.774], [2.416, 13.312, 0.269], [13.579, 10.587, 0.353], [9.159, 2.084, 12.875], [8.878, 0.987, 2.635], [4.7, 9.436, 2.78], [3.171, 10.145, 9.824], [0.519, 12.512, 11.545], [4.08, 1.518, 6.574], [7.436, 0.901, 5.567], [3.034, 9.856, 13.574], [8.72, 10.539, 2.226], [3.493, 0.059, 10.635], [13.851, 3.603, 3.582], [13.545, 5.741, 6.467], [6.348, 3.516, 3.529], [4.534, 12.719, 4.721], [12.049, 8.189, 8.962], [4.227, 5.672, 1.631], [10.251, 3.878, 5.128], [10.809, 4.155, 9.017], [1.788, 12.952, 7.376], [5.63, 12.375, 0.873], [11.678, 10.723, 11.704], [3.824, 6.662, 11.776], [3.601, 9.714, 6.301], [8.838, 8.074, 10.908], [12.389, 9.846, 3.646], [5.213, 2.421, 13.212], [9.069, 10.963, 8.701], [11.659, 5.39, 12.622], [11.308, 5.729, 2.201], [1.59, 10.997, 3.532], [6.913, 1.439, 10.172], [5.693, 12.565, 8.418], [8.093, 11.576, 12.238], [13.198, 13.729, 2.846], [7.916, 7.049, 3.067], [0.293, 4.841, 10.333], [0.903, 6.229, 14.134], [0.21, 8.323, 11.255], [6.424, 8.666, 13.906], [9.234, 7.157, 7.006], [2.89, 4.492, 5.32], [1.29, 7.317, 3.319], [12.704, 11.987, 7.698], [5.481, 6.82, 5.348], [6.132, 7.995, 8.977], [9.733, 0.486, 8.175], [13.162, 1.746, 6.835], [10.147, 12.359, 5.055], [10.996, 13.032, 14.216], [10.282, 8.576, 0.107], [3.894, 3.638, 9.29], [0.267, 9.056, 6.735], [1.077, 2.206, 12.859], [3.293, 1.809, 2.489]]}}, "structure_relaxed_by_dft": {"cubic_cell_side_angstrom": 14.288, "positions_angstrom": {"Ge": [[9.477, 4.622, 7.26], [3.821, 3.996, 3.212], [2.6, 5.519, 9.962], [3.951, 11.668, 7.968], [6.53, 5.437, 1.922], [9.332, 6.665, 1.199], [5.675, 14.051, 6.092], [1.954, 7.862, 12.759], [12.079, 9.741, 6.967], [7.716, 11.765, 4.586], [13.75, 6.262, 12.172], [0.538, 2.307, 10.413], [2.482, 1.27, 8.675], [1.343, 11.441, 13.559], [0.225, 9.259, 4.446], [8.518, 9.338, 13.121], [10.472, 12.463, 7.691], [2.532, 14.268, 5.285], [7.486, 13.2, 0.03], [13.776, 11.562, 2.587], [10.055, 0.593, 5.339], [1.887, 14.239, 12.296], [4.007, 8.451, 8.425], [10.512, 9.608, 10.208], [6.901, 6.345, 7.206], [10.216, 1.188, 0.359], [10.309, 12.826, 11.843], [12.689, 4.76, 0.467], [7.112, 1.016, 12.793], [11.695, 1.868, 8.554], [13.238, 13.988, 0.226], [5.559, 1.532, 1.991], [4.426, 2.689, 11.38], [7.423, 14.115, 2.724], [5.799, 8.931, 5.038], [6.495, 10.311, 1.556], [12.621, 3.725, 5.569], [0.701, 5.477, 4.599]], "Se": [[12.319, 2.152, 0.735], [7.893, 5.112, 0.022], [7.756, 9.654, 5.961], [7.193, 4.001, 7.521], [2.194, 6.98, 8.156], [12.619, 1.287, 10.62], [2.363, 13.401, 0.179], [13.617, 10.792, 0.32], [9.304, 2.031, 12.681], [9.077, 1.642, 2.388], [4.785, 9.438, 2.982], [3.727, 10.306, 9.906], [0.66, 12.369, 11.462], [4.216, 1.577, 6.449], [7.548, 0.978, 5.205], [3.059, 9.781, 13.636], [8.607, 10.701, 2.478], [3.695, 0.251, 10.743], [13.81, 3.686, 3.504], [13.494, 5.768, 6.442], [6.212, 3.558, 3.482], [4.479, 12.874, 4.469], [11.979, 8.25, 9.024], [4.167, 5.774, 1.629], [10.255, 3.705, 5.207], [10.906, 4.052, 9.056], [2.042, 12.947, 7.539], [5.354, 12.171, 0.626], [11.635, 10.727, 11.931], [3.762, 6.642, 11.697], [3.805, 9.756, 6.372], [8.78, 8.196, 11.069], [12.381, 9.918, 3.611], [5.675, 2.494, 14.095], [9.042, 11.038, 8.913], [11.632, 5.416, 12.576], [11.181, 5.601, 2.178], [1.57, 11.045, 3.575], [6.654, 1.951, 10.62], [6.063, 12.745, 8.04], [8.069, 11.651, 12.408], [13.228, 13.806, 2.727], [7.882, 6.969, 3.099], [0.264, 4.846, 10.269], [0.822, 6.205, 14.137], [0.146, 8.372, 11.286], [6.485, 8.65, 14.112], [9.19, 6.969, 7.067], [2.757, 4.453, 5.299], [1.292, 7.402, 3.37], [12.704, 12.042, 7.993], [5.375, 6.631, 5.415], [6.124, 7.64, 9.036], [9.736, 0.513, 8.046], [13.264, 1.743, 6.76], [10.121, 12.266, 5.275], [10.773, 13.137, 0.089], [10.314, 8.611, 0.2], [3.824, 3.721, 9.055], [0.187, 9.107, 6.756], [0.97, 2.06, 12.781], [3.149, 1.881, 2.435]]}}, "run_times": ["melt and quench on a learned NEP in LAMMPS, and an anneal on PET-MAD-S 1.6, 6 runs (100 atoms): 821 to 847 s each on 4 vCPUs (AMD EPYC).", "r²SCAN+rVV10 relaxation in VASP, 6 runs (100 atoms): 348 to 2,432 s each on 16 vCPUs (AMD EPYC, Intel Xeon).", "r²SCAN response to a field in VASP, 4 runs (100 atoms): 1,150 to 2,732 s each on 16 vCPUs (AMD EPYC, Intel Xeon).", "r²SCAN+rVV10 force constants in VASP, 4 runs (100 atoms): 336 to 607 s each on 16 vCPUs (AMD EPYC).", "r²SCAN+rVV10 elastic constants in VASP, 6 runs (100 atoms): 732 to 1,414 s each on 16 vCPUs (AMD EPYC, Intel Xeon).", "HSE06 levels in VASP, 4 runs (100 atoms): 154 to 227 s each on 16 vCPUs (AMD EPYC, Intel Xeon).", "r²SCAN optical spectrum in VASP, 4 runs (100 atoms): 423 to 670 s each on 16 vCPUs (AMD EPYC, Intel Xeon)."]}